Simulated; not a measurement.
{"film": "amorphous InGaZnO₄ of low density (5.24 g/cm³)", "defect": "one F in place of an O", "series": "F atoms in place of O in amorphous InGaZnO₄ of low density (5.24 g/cm³), from site to site", "method": "Plane-wave PAW DFT in our DFT code, at the one k-point (¼, ¼, ¼) and at the film's own fixed lattice. r²SCAN found the structures, with the middle of a smooth cutoff at 330 eV in the searches and then at 540 eV. HSE06, DD-PBE0 and HISS are single points at those structures, at 510 eV. DD-PBE0 has 1/ε∞ = 0.307 of exact exchange, by the film's calculated ε∞, and HISS is a double range-separated hybrid. An even number of electrons was relaxed without spin, and then tested for a lower magnetic state in r²SCAN, but not in the hybrids. \"HSE06, relaxed\" is no single point, but has each structure converged again in HSE06. At each charge DFT relaxed starting structures about the site. Where a first round of those gave a form of the wanted sort, with an even number of electrons, a learned potential proposed more. The lowest form of that sort was taken, which needn't be the lowest in the cell. Where hops were searched, it then settled, step by step, into any lower minimum that it reaches with its charge kept, either over less than 0.2 eV or, if that minimum is no hop away, by a way no higher than its lowest hop. The film wasn't annealed about it. At +1 it's the ion F⁻ at the chosen O's site, or within 2.5 Å of it. At −1, r²SCAN searched for a form that traps two further electrons on metals, of which one lies within 4.2 Å of that site or of the ion. Where there is none, or the level (+1/−1) lies over the conduction edge, it's a shallow donor as far as this search shows, and any such trap is at most metastable. Its starts had the ion at or beside its site, so that form and level are for an ion that has had no time to diffuse away. Parting into a neutral vacancy and a distant ion is often lower, and is estimated apart, where both were calculated. That adds the vacancy's formation energy to that of the added ion that is its cell's lowest in r²SCAN, with no interaction or barrier. Charge 0 wasn't searched, since all three traps of one electron that we tested gave it to the band in a larger cell. A formation energy has the Fermi level at the same method's conduction edge, counts F from ½F₂ and O from ½O₂ at rest, and has Kumagai and Oba's correction for a charge's images. A level (q/q′) is the Fermi level at which those charges' lowest forms tie. Unless they say otherwise, levels are counted from the same method's conduction edge in the perfect cell, with its atoms at rest, so a positive one is in the band. The valence edge is that cell's highest filled level, and a level under it means that the holes would rather be in the band. Two charges' forms may lie at different places, and what is calculated from both then includes the energy of that move. The edges are from a 2×2×2 mesh through Γ. Electrons that spread over more than a quarter of the atoms are the band's, and give no value. Atoms' charges and spins, lengths and harmonic wavenumbers are r²SCAN's, the last with all but the defect's own atoms held. A free energy adds the ideal gases, those atoms' modes and an O₂'s spin states, less the chosen O's three modes for each O of the film that those atoms include or replace, and no other change in the film's vibrations or edges. To see whether the glass itself had relaxed, each of r²SCAN's forms was undone and relaxed, which can miss a gain. A form one hop away wasn't, and may include one. It's the end of a hop that was recorded, and others may end lower. In, Ga and Zn count as bonded to O, F or N within 2.65, 2.35 and 2.5 Å, and to Cl within 0.35 more. Two anions are bonded within 2.1 Å, or 2.3 with Cl. A metal's count of O leaves out an added O₂. Its bond to O is broken or made if it passes that length by 0.15 Å on both sides. Coordinates are in Å from the middle of the defect's anions, or from the O that has most of a lone hole, as are a form's distances to the chosen site and to other forms. The film's change leaves out any atom that is added or taken out, with its bonds.", "film's_making": "The film is modelled by 8 cubic, periodic and stoichiometric cells of 168 atoms, with no surface and no hydrogen of their own. A learned potential cooled each from a melt, at 10 K/ps from 1,900 to 700 K, in a swollen box that it then released, which left it less dense, with wider voids. r²SCAN relaxed the cells to zero pressure, though a cube keeps a shear stress of about 1 GPa, and aged them: it put a vacancy (neutral, and +2) or a proton at each O, or a hydride beside each metal atom, relaxed, undid that and relaxed again, and kept any form that was over 0.04 eV lower with no O–O or metal–metal bond. A wider search can still find lower ones. A sputtered or ALD film isn't made so, and its structure may differ.", "known_errors": "At 30 sites of ten such defects in three compositions, r²SCAN's search was repeated with up to twice the starts and other random shakes. Of their 55 forms, 51 kept their energy within 0.05 eV. The other four differed by 0.3 to 0.5 eV (20 to 35% of r²SCAN's mean gap), two each way, so a search can miss a lower form. The two that fell were among the five traps beside F or Cl, so the level (+1/−1) may well be too high, there by 0.15 eV. In cells four times as large, relaxed again in r²SCAN at the lower cutoff and with no new search, 55 formation energies moved by 0.13 eV, and 39 levels by 0.12 (root mean squares; both about 9% of that gap). Those of charged added O, of two holes and of two trapped electrons moved by up to 0.5. At the same structures, 16 r²SCAN levels differed in VASP by 0.04 eV, and 47 formation energies by 0.08 (root mean squares; 3 and 6% of that gap). From each method's conduction edge, 27 two-electron levels of added O, and of N, F or Cl in an O's place, lay on average 0.60 eV higher in r²SCAN than in the RPA with G₀W₀'s edge, and 0.42 higher in HSE06 (20 and 14% of G₀W₀'s gap). DD-PBE0's and HISS's differed from the RPA's by 2 and 4% of it (root mean squares).", "lab_check": "No energy or level of this defect in an amorphous film was compared with a measurement, so those and their trends with composition are unchecked. In crystals, the enthalpies of making ZnF₂ and GaF₃ from their metals' oxides and F₂, with O₂ given off, were compared with measured ones, at 298 K and with r²SCAN's harmonic modes. HSE06's were 2.5% off (0.05 eV for each F; a root mean square), within our bar of 0.2 eV, r²SCAN's and DD-PBE0's 3%, and HISS's 6%. In crystalline In₂O₃ and ZnO, r²SCAN's search found no form that traps further electrons. That agrees with measured films of In₂O₃ and (Mg,Zn)O, in which F is a shallow donor, though most of their F gives no carrier. HSE06's gap of amorphous InGaZnO₄ is 21% under measured ones, and DD-PBE0's and HISS's are 8 to 9% over.", "cell": {"atoms": "In24 Ga24 Zn24 O96", "side_Å": 13.49, "film's_density_g/cm³": 5.24}, "site": "cell 6, site 94 (In2Ga), an O that was chosen at random, apart from its cell's others", "that_O_in_the_perfect_film": {"its_metals_(and_how_many_O_each_has)": "Ga at 1.87 Å (5 O), In at 2.11 Å (5 O), In at 2.15 Å (5 O)", "Bader_charge_e": -1.3, "electron's_potential_energy_over_the_mean_at_O_eV": -0.09, "atoms_within_3.5_Å_of_it_xyz": "O 0.00 0.00 0.00; Ga 0.05 1.72 0.72; In -1.99 -0.43 0.54; In 1.49 -1.55 0.06; O -1.93 1.74 0.76; O 2.07 1.90 -0.15; O 1.81 -0.95 2.05; Ga 2.08 1.13 -1.82; O 2.38 -0.68 -1.72; O 0.14 1.70 2.60; O 0.45 1.23 -2.83; O -2.94 0.33 -1.21; O -1.76 -0.66 2.67; O 0.69 -3.16 -0.97; O -0.89 -1.39 -2.95; O -2.18 -2.47 0.87; In 0.19 -0.37 3.41; In -1.69 0.47 -2.97"}, "cell's_gap_eV": {"r²SCAN": 1.4, "HSE06": 2.55, "DD-PBE0": 3.81, "HISS": 3.44, "HSE06, relaxed": 2.63}, "calculated_static_permittivity_in_the_correction": 10.0, "charges": [{"charge": "+1", "starting_structures": "26", "it_is": "a fluoride ion", "its_anions": [{"atom": "F", "its_metals_(and_how_many_O_each_has)": "In at 2.17 Å (5 O), In at 2.28 Å (4 O), In at 2.37 Å (5 O)", "Bader_charge_e": -0.82}], "from_the_chosen_site_Å": 1.35, "film's_change": {"furthest_move": "O by 1.74 Å", "move_over_0.5_Å": "2 O and 1 Zn", "bonds_broken": "1 In–O and 3 Zn–O", "bonds_made": "2 In–O, 1 Ga–O and 1 Zn–O"}, "atoms_within_3.5_Å_xyz": "F 0.00 0.00 0.00; In -1.37 0.17 1.67; In 1.78 -1.00 1.00; In -1.20 0.91 -1.83; O 1.00 0.39 2.34; O -0.45 -0.92 -2.40; O -2.50 0.90 -0.04; O 0.95 1.75 -1.89; O 2.77 -0.14 -0.71; In 1.54 -0.50 -2.37; O 1.19 -2.69 0.03; O -1.14 2.26 1.79; O -1.55 -1.88 1.95; Ga 2.53 1.67 -0.82; Ga 0.74 2.31 2.00; In -0.12 -2.85 -1.65; O 2.31 2.44 0.83", "its_own_atoms'_wavenumbers_cm⁻¹": [371, 328, 166], "formation_energy_eV": {"r²SCAN": -0.87, "HSE06": -0.59, "DD-PBE0": -0.08, "HISS": -0.22, "HSE06, relaxed": -0.55}, "of_which_the_images'_correction_in_r²SCAN_eV": 0.07, "to_add_for_a_free_energy_eV": {"against": "1 bar of F₂ and 0.2 bar of O₂", "100 °C": -0.07}}, {"charge": "−1", "starting_structures": "41, of which 32 shared their charge with a band, or had no bond to hold it", "it_is": "a fluoride ion, with two electrons trapped near it", "its_anions": [{"atom": "F", "its_metals_(and_how_many_O_each_has)": "In at 2.11 Å (4 O), In at 2.14 Å (4 O)", "Bader_charge_e": -0.82}], "trapped_electrons": {"of_the_highest_filled_level": "Ga with 3 O has 29% (and gains 0.81 e)"}, "from_the_chosen_site_Å": 0.99, "film's_change": {"furthest_move": "O by 0.40 Å"}, "atoms_within_3.5_Å_xyz": "F 0.00 0.00 0.00; In -1.78 0.38 1.07; In 1.87 -0.93 0.48; O 1.08 -2.54 -0.51; O -0.59 -0.65 -2.71; Ga 0.22 2.60 1.23; O -1.97 -1.67 1.42; O 2.68 0.08 -1.25; O -2.64 1.13 -0.73; In -1.37 1.23 -2.46; O 0.81 1.97 -2.33; O 2.08 -0.12 2.41; In 1.40 -0.26 -2.86; O -1.78 2.53 1.32; Ga 2.48 1.91 -1.34; In -0.28 -2.63 -2.14; O -1.47 0.14 3.17", "its_own_atoms'_wavenumbers_cm⁻¹": [422, 218, 149], "trapped_electrons'_Kohn–Sham_level_from_the_conduction_edge_eV": {"r²SCAN": 0.27, "HSE06": 0.01, "DD-PBE0": -0.86, "HISS": -0.16, "HSE06, relaxed": -0.48}, "formation_energy_eV": {"r²SCAN": 0.91, "HSE06": 0.88, "DD-PBE0": 0.51, "HISS": 0.88, "HSE06, relaxed": 0.76}, "of_which_the_images'_correction_in_r²SCAN_eV": 0.11, "to_add_for_a_free_energy_eV": {"against": "1 bar of F₂ and 0.2 bar of O₂", "100 °C": -0.08}}], "between_the_charges'_forms_in_r²SCAN_Å": {"+1 and −1": 0.7}, "levels_from_the_conduction_edge_eV": {"(+1/−1)": {"r²SCAN": 0.89, "HSE06": 0.73, "DD-PBE0": 0.29, "HISS": 0.55, "HSE06, relaxed": 0.65}}, "stablest_of_these_charges_at_the_conduction_edge,_before_any_hop": {"r²SCAN": "+1", "HSE06": "+1", "DD-PBE0": "+1", "HISS": "+1", "HSE06, relaxed": "+1"}, "those_methods_agree_on_it": true, "formation_energy_of_this_site's_bare_vacancy,_before_any_settling_elsewhere,_by_charge_eV": {"+2": {"r²SCAN": 3.65, "HSE06": 3.96, "DD-PBE0": 5.1, "HISS": 5.02, "HSE06, relaxed": 4.03}, "0": {"r²SCAN": 3.49, "HSE06": 3.29, "DD-PBE0": 3.42, "HISS": 3.76, "HSE06, relaxed": 3.29}}, "if_it_parts_into_that_vacancy_and_a_distant_ion": {"added_ions_compared_in_this_cell": 2, "formation_energy_of_the_lowest_at_−1_eV": {"r²SCAN": -3.61, "HSE06": -3.59, "DD-PBE0": -4.2, "HISS": -4.24, "HSE06, relaxed": -3.64}, "its_sum_with_the_neutral_vacancy's_eV": {"r²SCAN": -0.12, "HSE06": -0.3, "DD-PBE0": -0.78, "HISS": -0.48, "HSE06, relaxed": -0.35}, "that_sum_over_the_searched_form_at_−1_eV": {"r²SCAN": -1.03, "HSE06": -1.18, "DD-PBE0": -1.29, "HISS": -1.36, "HSE06, relaxed": -1.11}, "level_(+1/−1)_with_that_sum,_from_the_conduction_edge_eV": {"r²SCAN": 0.38, "HSE06": 0.15, "DD-PBE0": -0.35, "HISS": -0.13, "HSE06, relaxed": 0.1}}, "notes": ["At charge +1, this is the form into which it settled while its hops were searched, 0.10 eV under the first search's lowest in r²SCAN. ", "At charge +1, it settled outside the places or the bonding that were searched, and the values are for where it went.", "At charge −1, in r²SCAN, HSE06 and HISS, the highest filled level lies over the conduction edge or within 0.3 eV of it, so in a larger cell the band may take its electrons.", "In r²SCAN, HSE06, DD-PBE0, HISS and relaxed HSE06 it's a shallow donor here, unless the ion can leave its site behind, and this form at −1 is at most metastable."], "note_on_the_runs": "A run of rough relaxations has up to four, with the time of all and the steps of the longest.", "run_times": ["rough r²SCAN relaxations of a search, in our DFT code, 24 runs (168 atoms): 152 to 2,048 s each on 4 vCPUs (AMD EPYC, Intel Xeon).", "relaxations with a learned potential, and not DFT (168 atoms): 7 s on one shared H100.", "r²SCAN relaxation and single point, in our DFT code, 4 runs (168 atoms): 252 to 685 s each on 8 vCPUs (AMD EPYC, Intel Xeon).", "single points in HSE06, DD-PBE0, HISS, with the search for lower states, in our DFT code, 3 runs (168 atoms): 40 to 56 s each on one H100.", "HSE06 relaxation and single point, in our DFT code, 3 runs (168 atoms): 24 to 34 s each on one H100.", "r²SCAN force constants by finite differences, in our DFT code, 4 runs (168 atoms): 352 to 601 s each on 8 vCPUs (AMD EPYC, Intel Xeon).", "the molecule F₂ in each method, with its modes, in our DFT code (2 atoms): 117 s on 8 vCPUs (AMD EPYC).", "the molecule O₂ in each method, in our DFT code (2 atoms): 46 s on one H200.", "rough r²SCAN relaxations of a search, in our DFT code (168 atoms): 49 s on 8 vCPUs (AMD EPYC).", "single points in HSE06, DD-PBE0, HISS, with the search for lower states, in our DFT code (168 atoms): 39 s on one H200.", "HSE06 relaxation and single point, in our DFT code (168 atoms): 30 s on one H200.", "single points in r²SCAN, HSE06, DD-PBE0, HISS, with the search for lower states, in our DFT code (168 atoms): 127 s on one H200.", "single points in HSE06, with the search for lower states, in our DFT code (168 atoms): 37 s on one H200."]}